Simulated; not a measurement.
{"formula": "La2AuInTe5", "space_group": "Cmc2_1", "property": "band gap", "method": {"name": "HSE06, without phonons or spin–orbit coupling, but for the values that name the coupling", "program": "dft", "known_error": "In our tests on 27 semiconductors to which it gave under 1 eV, HSE06 missed the measured gap by 0.2 eV on average."}, "notes": ["HSE06's band edges were sought on its k-mesh, at points where the ground state's bands lie at or near their edges, and where its own levels pointed to a narrower gap. So a place that symmetry doesn't fix is usually taken from those bands, and is only rough.", "The change that spin–orbit coupling makes to the gap is from HSE06 made self-consistent with it.", "In our tests on 16 gaps under 4 eV, HSE06 with the coupling was 0.2 eV narrower than measured on average, and it can be 1 eV narrower in an ionic crystal.", "Coordinates of k are in the reciprocal axes of the conventional cell."], "caution": "The crystal's structure or ground state is in some doubt; see the notes after the results.", "values": {"band_gap_eV": 0.81, "gap_type": "indirect, but nearly direct", "valence_top_at": "near k = (0.08, 0, 0)", "conduction_bottom_at": "Γ", "least_direct_gap_eV": 0.83, "least_direct_gap_at": "Γ", "band_gap_with_spin_orbit_eV": 0.6, "gap_type_with_spin_orbit": "direct, or nearly so", "least_direct_gap_with_spin_orbit_eV": 0.6}, "structure": {"cell": {"a": 4.493, "b": 19.534, "c": 13.108}, "sites": [["La", "4a", 0, 0.1186, 0], ["La", "4a", 0, 0.126, 0.379], ["Au", "4a", 0, 0.2608, 0.5666], ["In", "4a", 0, 0.4139, 0.2102], ["Te", "4a", 0, 0.0374, 0.6028], ["Te", "4a", 0, 0.3032, 0.3471], ["Te", "4a", 0, 0.3105, 0.0343], ["Te", "4a", 0, 0.3691, 0.6892], ["Te", "4a", 0, 0.4958, 0.3944]], "relaxed_in": "r²SCAN+rVV10", "starting_structure": "a calculated one from the Alexandria database"}, "ground_state": {"method": "r²SCAN+rVV10", "program": "dft", "energy_above_hull_meV_per_atom": 61, "band_gap_eV": 0.58, "band_gap_with_spin_orbit_eV": 0.42, "magnetic_order": "none"}, "notes_on_the_results": {"notes": ["At their nearest, the two edges' k-points lie 0.11 Å⁻¹ apart.", "The coupling changes the ground state's gap by at most a third, and on average narrows its direct gaps by under a third of the least one, so the bands are taken not to be inverted by it.", "The remaining notes are on the crystal's structure and ground state.", "The ground state's band edges weren't searched for again with spin–orbit coupling, so its gap with that may be too wide."]}, "run_times": {"this_property": ["HSE06 single point with band energies, 2 runs (18 atoms): 45 s (24 k-points, bands at 5 k-points) and 49 s (20 k-points, bands at 6 k-points) on 32 vCPUs (AMD EPYC).", "HSE06 single point with band energies (18 atoms, 10 k-points, bands at 6 k-points): 61 s on 16 vCPUs (AMD EPYC).", "HSE06+SOC single point with band energies (18 atoms, 20 k-points, bands at 1 k-point): 4.9 min on 32 vCPUs (AMD EPYC).", "Together these used 3.7 vCPU-hours."]}}